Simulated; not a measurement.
{"formula": "RbPbI2F", "space_group": "P4/mmm", "property": "band gap", "method": {"name": "HSE06, without phonons or spin–orbit coupling, but for the values that name the coupling", "program": "dft", "known_error": "In our tests on ten halides of Tl or Pb, HSE06 without spin–orbit coupling missed the measured gap by 0.3 eV on average, either way."}, "notes": ["The change that spin–orbit coupling makes to the gap is from HSE06 made self-consistent with it.", "In our tests on five halides of Tl or Pb, HSE06's gap with the coupling was 0.4 to 1.0 eV narrower than the measured one."], "structure": {"cell": {"a": 6.394, "c": 4.671}, "sites": [["Rb", "1a", 0, 0, 0], ["Pb", "1d", 0.5, 0.5, 0.5], ["I", "2e", 0, 0.5, 0.5], ["F", "1c", 0.5, 0.5, 0]], "relaxed_in": "r²SCAN+rVV10", "starting_structure": "a calculated one from the Alexandria database"}, "values": {"band_gap_eV": 2.12, "gap_type": "direct", "valence_top_at": "A", "conduction_bottom_at": "A", "least_direct_gap_eV": 2.12, "band_gap_with_spin_orbit_eV": 1.05, "least_direct_gap_with_spin_orbit_eV": 1.05}, "ground_state": {"method": "r²SCAN+rVV10", "program": "dft", "energy_above_hull_meV_per_atom": 101, "band_gap_eV": 1.81, "band_gap_with_spin_orbit_eV": 0.77, "magnetic_order": "none"}, "run_times": {"this_property": ["HSE06 single point with band energies, 2 runs (5 atoms): 11 s (54 k-points, bands at 2 k-points) and 12 s (36 k-points, bands at 1 k-point) on 16 vCPUs (Intel Xeon).", "HSE06+SOC single point with band energies (5 atoms, 36 k-points, bands at 1 k-point): 44 s on 16 vCPUs (Intel Xeon).", "Together these used 18 vCPU-minutes."]}}